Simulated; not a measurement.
{"formula": "Hf3Co4Zn", "space_group": "R-3m", "property": "relaxed structure and formation energy", "method": {"name": "r²SCAN", "program": "dft", "known_error": "On magnetic metals in our tests, it missed measured formation enthalpies by 0.08 eV per atom and volumes by 2% on average. Its competing phases and elements may have used any of our builds. Put on one zero, their energies agreed within 0.13 meV per atom in nine of ten, but about one magnetic run in fifty ended in another state."}, "notes": ["A learned potential took the relaxation's first steps, and DFT finished it. No distortion of lower symmetry was looked for, except any that an order of spins or orbitals brings, so the crystal may be unstable against one.", "The values with spin–orbit coupling rest on a further run, with no atom moved and the spins started along c. All the others leave it out.", "The hull is built from a list of measured and predicted phases of these elements, in the same method. Most of those were relaxed by a learned potential and then loosely by DFT, which in a few left the potential's cell as it was.", "In our tests the cohesive energies of 22 transition metals missed by 0.4 eV per atom on average, and a compound carries its elements' errors in proportion.", "The states at the Fermi level are averaged over about 0.1 eV.", "A label such as Hf1 counts that element's sites, in the structure's order.", "The formation energy is relative to hcp Hf, ferromagnetic fcc Co (lower in r²SCAN than its usual form) and hcp Zn.", "Our list of phases has no other structure of this formula, so none was compared.", "r²SCAN puts the magnetic metals Cr, Fe and Co too low in energy beside many of their compounds, so one that has been made can seem unstable, most of all where that element is among its competing phases. In our tests, the formation energies of CoSb, Co₂P, Zr₂Co, HfCo₂, FeGe, FeSi and Cr₃Si lay about 0.1 to 0.2 eV per atom above measured ones, but those of Pt's alloys with Cr or Fe (CrPt₃, FePt, FePt₃ and Fe₃Pt) lay about as far below.", "r²SCAN can give a metal moments that are too large, or that the real one lacks, and can choose the wrong order."], "values": {"formation_energy_eV_per_atom": -0.325, "energy_above_hull_meV_per_atom": 6, "cohesive_energy_eV_per_atom": 5.26, "band_gap_eV": 0.0, "states_at_fermi_level_per_eV_per_atom": 0.33, "unenhanced_sommerfeld_coefficient_mJ_per_K2_per_mol_of_atoms": 0.79, "density_g_per_cm3": 11.87, "volume_Å3_per_atom": 14.62, "magnetic_order": "ferromagnetic", "kind_of_order_is_decided_in_this_method": true, "net_moment_μB_per_formula_unit": 2.13, "formation_energy_with_spin_orbit_eV_per_atom": -0.334, "band_gap_with_spin_orbit_eV": 0.0, "states_at_fermi_level_with_spin_orbit_per_eV_per_atom": 0.32, "dimensions_of_bonding": 3, "is_polar": false, "nearest_neighbours_Å": {"Hf–Co": 2.59, "Co–Zn": 2.68}, "neighbours": {"Hf1": "8 Co (2 at 2.62 and 6 at 2.66 Å) and 6 Hf at 3.17 Å", "Hf2": "8 Co at 2.59 to 2.80 Å, 3 Zn at 3.00 Å and 3 Hf at 3.17 Å", "Co1": "5 Hf (1 at 2.59, 3 at 2.60 and 1 at 2.62 Å), 3 Zn at 2.68 Å and 6 Co (3 at 3.06 and 3 at 3.15 Å)", "Co2": "7 Hf (3 at 2.66, 3 at 2.73 and 1 at 2.80 Å), 1 Zn at 2.70 Å and 6 Co (3 at 3.05 and 3 at 3.06 Å)", "Zn": "8 Co (6 at 2.68 and 2 at 2.70 Å) and 6 Hf at 3.00 Å"}, "lowest_mixture_of_other_formulas": [{"formula": "HfCo", "space_group": "Pm-3m", "share_of_atoms": 0.412, "formation_energy_eV_per_atom": -0.412, "structure_is_from": "the Materials Project"}, {"formula": "HfCoZn", "space_group": "Cmcm", "share_of_atoms": 0.375, "formation_energy_eV_per_atom": -0.308, "structure_is_from": "Alexandria"}, {"formula": "Hf6Co23", "space_group": "Fm-3m", "share_of_atoms": 0.213, "formation_energy_eV_per_atom": -0.211, "structure_is_from": "the Materials Project"}], "energy_above_that_mixture_meV_per_atom": 6}, "structure": {"cell": {"a": 4.349, "c": 21.427}, "sites": [["Hf", "3a", 0, 0, 0], ["Hf", "6c", 0, 0, 0.2432], ["Co", "6c", 0, 0, 0.1225], ["Co", "6c", 0, 0, 0.3739], ["Zn", "3b", 0, 0, 0.5]], "relaxed_in": "r²SCAN", "before_relaxation": {"source": "a calculated one from the Alexandria database", "space_group": "R-3m", "cell": {"a": 4.359, "c": 21.452}, "sites": [["Hf", "3a", 0, 0, 0], ["Hf", "6c", 0, 0, 0.2433], ["Co", "6c", 0, 0, 0.1221], ["Co", "6c", 0, 0, 0.3734], ["Zn", "3b", 0, 0, 0.5]]}}, "notes_on_the_results": {"notes": ["The relaxed crystal is itself among the listed phases, one from Alexandria."]}, "run_times": {"relaxation_and_ground_state": ["The learned potential PET-OMat, first guess at the structure, which DFT may not use (8 atoms): 15 s on 4 vCPUs (Intel Xeon).", "r²SCAN single point, 16 runs: from 7 s (8 atoms, 108 k-points, spin-polarised) to 2.3 min (16 atoms, 200 k-points, spin-polarised, light settings) on 4 vCPUs, summing to 12 min.", "r²SCAN single point, 6 runs (spin-polarised): from 13 s (16 atoms, 200 k-points, light settings) to 2.4 min (32 atoms, 216 k-points) on 16 vCPUs, summing to 6.2 min.", "r²SCAN relaxation, 4 runs (spin-polarised): from 18 s (8 atoms, 392 k-points, 5 steps) to 3.1 min (16 atoms, 168 k-points, 6 steps) on 4 vCPUs, summing to 7.5 min.", "r²SCAN relaxation, 2 runs (spin-polarised, 5 steps): 45 s (16 atoms, 150 k-points) and 77 s (32 atoms, 84 k-points) on 16 vCPUs.", "r²SCAN single point, with its SCF unconverged (16 atoms, 200 k-points, spin-polarised, light settings): 16 min on 4 vCPUs (AMD EPYC 7R13).", "r²SCAN single point (16 atoms, 200 k-points, spin-polarised, light settings): 3.7 min on 16 vCPUs (AMD EPYC).", "r²SCAN single point (16 atoms, 200 k-points, spin-polarised, light settings): 8.0 min on 4 vCPUs (Intel Xeon Platinum 8375C).", "r²SCAN single point with band energies (8 atoms, 864 k-points, bands at 229 k-points, spin-polarised): 49 s on 4 vCPUs (Intel Xeon 6975P-C).", "r²SCAN single point with density of states (8 atoms, 196 k-points, 1,568-point k-mesh for the density of states, spin-polarised): 30 s on 4 vCPUs (Intel Xeon Platinum 8375C).", "r²SCAN+SOC single point with density of states (8 atoms, 196 k-points, 1,568-point k-mesh for the density of states): 37 s on 16 vCPUs (AMD EPYC).", "Together these used 6.3 vCPU-hours."]}}